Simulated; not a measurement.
{"material": "amorphous HfO₂", "defect": "interstitial Ru", "method": "These results are calculated by density functional theory, in the hybrid HSE06 unless a key names another functional. The film is modelled by 6 periodic cells, with no surface, which were chosen from 12 for a low energy and a wide gap. First the learned potential PET-MAD-S 1.6 quenched them from the melt at about 70 K/ps, with springs to keep hot anions from pairing. r²SCAN then aged each by keeping whichever of over 100 local disturbances lowered it, and r²SCAN+rVV10 relaxed it to zero stress. Plain r²SCAN then relaxed its atoms once more. Each site is a random hollow of a cell. The film only relaxes about the defect, and isn't melted or annealed with it, so an impurity that was there during growth may be bonded otherwise. The search can move the defect by a bond or more, and to another place at each charge. Our plane-wave PAW DFT code relaxed each charge at fixed volume and spin, first in r²SCAN (500 eV) from distorted starts and from the neighbouring charges' structures, and then in HSE06 (450 eV) from the best of those, at Γ. Spin–orbit coupling and zero-point motion are left out. Charged cells have Kumagai and Oba's correction, and vertical levels that of Gake et al., both in our own code, with the film's dielectric constants from perturbation theory in r²SCAN, at Γ in one to three of its cells.", "known_error": "In our tests, mostly on vacancies, H and main-group guests in oxides and nitrides, a site's thermodynamic level in HSE06 moved by 0.05 eV in VASP at the same structures (root mean square), by 0.2 in a cell four times as large, and by 0.2 with 60% more starts, which moved a mean of six sites by 0.1. Most hardly moved, and a few by 1 eV or more. Those starts moved HSE06's vertical levels by 0.4 eV, and formation energies in both HSE06 and r²SCAN by 0.2, apart from two sites in Si₃N₄. Where we compared them, HSE06's gaps of such cells lay from about 1.5 eV under measured ones (SiO₂ and AlN) to about 1 over (Nb₂O₅), so whether a level near an edge is in a real film's gap isn't settled.", "check_against_measurements": "In HSE06, eleven vertical levels in amorphous oxides were 0.9 eV from measured absorption, photoemission and detrapping energies (root mean square), which misses our bar of 0.6, though an absorption also has the attraction that these leave out. The error in a change was 1.2 eV, against 2.1 for predicting none. HSE06's thermodynamic levels in two silicate glasses failed against redox potentials in melts: under 80% of pairs were in order, and changes were worse than predicting none. A melt compensates each charge and these cells don't, and the errors follow the defect's charge, by about 1 eV for each unit.", "definitions": "A level is the Fermi level at which two relaxed charges are equal in energy, whatever barrier lies between them. A vertical level keeps the atoms of its first charge, and has no attraction between electron and hole. Each method's edges are its own highest filled and lowest empty levels of the same cell with nothing added. They can be tail states, and they and the film's own traps can lie on the miscoordinated atoms that a fast quench leaves. U is the level at which a charge gains an electron less that at which it loses one. It is given only at sites where every carrier is on or beside the defect, and the spin on the Ru changes in both steps with no bond between anions made or broken, so its mean needn't be the difference of the mean levels. A carrier counts as spread if under about half of it lies in a sphere of 15 atoms' volume. So small a cell can't hold a shallow, hydrogen-like state. A state with no unpaired electron is spin-restricted. Each method has its own state of each charge, which is the lowest that it found, except that one with a spread carrier has to be 0.7 eV lower to count, and one with a carrier trapped elsewhere 0.5 eV. Charges that weren't tried can be lower, as the film itself can trap further carriers. A bond is any contact within 0.45 Å of the covalent radii's sum that no third atom bridges at over 80°. Formation energies have the Fermi level at the method's own valence edge, and exchange atoms with hcp Ru. They leave out what the glass itself gained, where undoing the defect shows a gain. If the Ru held all the change, its formal valence would be the charge. An atom's spin or share is that in its Voronoi cell.", "charges_tried": ["+4", "+3", "+2", "+1", "0"], "charges_left_out_as_too_large_for_the_cell": ["+6", "+5"], "site": "1 of 6", "place_angstrom": [4.65, 10.78, 9.04], "the_host_cells_atoms_by_number_of_bonds_in_r2scan": {"Hf": {"6": 14, "7": 14, "8": 8}, "O": {"2": 1, "3": 41, "4": 29, "5": 1}}, "structure_before_relaxing_made_from_the_r2scan_host": {"lattice_angstrom": [[10.566, 0.143, -0.157], [0.142, 10.863, -0.103], [-0.16, -0.101, 11.085]], "positions_angstrom": {"Hf1": [2.83, 9.88, 4.2], "Hf2": [1.1, 7.46, 5.82], "Hf3": [1.39, 3.92, 6.67], "Hf4": [3.85, 0.9, 6.82], "Hf5": [7.63, 8.93, 0.02], "Hf6": [0.51, 0.97, 2.54], "Hf7": [5.43, 5.91, 0.82], "Hf8": [6.88, 2.79, 9.57], "Hf9": [0.2, 3.37, 9.79], "Hf10": [7.76, 5.95, 9.0], "Hf11": [4.7, 8.28, 9.58], "Hf12": [6.27, 1.46, 5.02], "Hf13": [2.4, 4.17, 1.29], "Hf14": [4.3, 10.54, 1.34], "Hf15": [9.91, 8.02, 3.05], "Hf16": [9.15, 10.54, 5.29], "Hf17": [3.37, 2.3, 9.87], "Hf18": [4.66, 7.24, 6.59], "Hf19": [7.89, 0.35, 2.36], "Hf20": [9.37, 0.56, 10.02], "Hf21": [6.86, 10.21, 8.13], "Hf22": [10.09, 8.23, 8.78], "Hf23": [8.76, 3.55, 6.16], "Hf24": [6.33, 8.5, 3.11], "Hf25": [0.06, 4.59, 3.46], "Hf26": [2.98, 2.38, 4.25], "Hf27": [1.3, 10.69, 7.79], "Hf28": [5.25, 2.62, 1.64], "Hf29": [8.43, 3.65, 1.19], "Hf30": [0.07, 6.25, 0.44], "Hf31": [7.87, 7.48, 5.91], "Hf32": [2.57, 5.91, 9.0], "Hf33": [5.49, 4.24, 6.86], "Hf34": [1.37, 9.25, 11.39], "Hf35": [6.95, 5.21, 3.91], "Hf36": [3.57, 5.76, 3.68], "O37": [3.37, 9.23, 10.92], "O38": [9.57, 8.49, 5.09], "O39": [4.22, 0.54, 4.81], "O40": [8.63, 4.25, 3.15], "O41": [2.27, 2.12, 6.36], "O42": [9.65, 5.28, 9.69], "O43": [1.65, 5.54, 2.61], "O44": [7.63, 1.1, 8.89], "O45": [7.4, 4.0, 7.93], "O46": [3.64, 5.94, 1.58], "O47": [0.39, 12.24, 8.94], "O48": [6.81, 3.52, 5.24], "O49": [5.11, 5.43, 5.17], "O50": [10.19, 3.73, 7.6], "O51": [8.99, 2.66, 10.37], "O52": [10.46, 3.65, 5.08], "O53": [4.62, 2.68, 5.79], "O54": [3.1, 7.26, 5.18], "O55": [4.35, 1.15, 11.2], "O56": [5.33, 8.9, 7.7], "O57": [0.48, 11.11, 0.58], "O58": [2.15, -0.59, 2.12], "O59": [1.9, 2.61, -0.04], "O60": [2.14, 3.74, 8.69], "O61": [1.23, 8.68, 4.12], "O62": [7.28, 10.46, 4.15], "O63": [7.04, 4.73, 10.56], "O64": [3.84, 1.41, 2.5], "O65": [6.16, 7.8, 1.01], "O66": [2.97, 0.69, 8.67], "O67": [1.38, 2.88, 2.81], "O68": [6.01, 9.84, 10.01], "O69": [10.43, 4.32, 0.96], "O70": [8.49, 10.78, 0.35], "O71": [8.93, 7.05, 7.67], "O72": [0.64, 8.7, 7.35], "O73": [0.51, 8.13, 1.46], "O74": [8.61, 9.6, 9.19], "O75": [5.5, 6.5, 3.01], "O76": [8.98, 7.48, 10.52], "O77": [10.68, 6.4, 4.44], "O78": [6.57, 1.85, 3.04], "O79": [4.28, 3.85, 0.23], "O80": [2.4, 4.37, 4.91], "O81": [1.57, 5.08, 10.73], "O82": [3.95, 5.31, 7.51], "O83": [3.97, 3.81, 2.96], "O84": [7.83, 7.12, 3.82], "O85": [8.25, 5.44, 5.61], "O86": [5.99, 8.08, 5.23], "O87": [9.84, 10.76, 3.3], "O88": [0.06, 11.17, 6.43], "O89": [6.11, -0.6, 1.78], "O90": [9.62, 6.34, 2.04], "O91": [6.39, 6.3, 7.3], "O92": [4.21, 6.37, 10.19], "O93": [3.28, 7.69, 8.19], "O94": [6.61, 7.43, 9.67], "O95": [6.91, 2.36, 0.45], "O96": [5.85, 0.65, 6.95], "O97": [9.22, 1.97, 2.02], "O98": [1.09, 7.4, 10.07], "O99": [8.2, 1.56, 5.74], "O100": [6.47, 4.42, 1.95], "O101": [8.0, 9.49, 6.66], "O102": [0.52, 9.84, 9.56], "O103": [8.29, 8.94, 2.13], "O104": [1.32, 5.94, 7.26], "O105": [1.69, 0.76, 4.18], "O106": [2.78, 10.13, 6.31], "O107": [4.37, 9.18, 3.05], "O108": [5.03, 2.86, 8.65], "Ru109": [4.65, 10.78, 9.04]}}, "gap_in_hse06_ev": 5.63, "gap_in_r2scan_ev": 4.49, "levels": [{"charges": "+4/+3", "above_valence_edge_in_hse06_ev": 1.31, "below_conduction_edge_in_hse06_ev": 4.33, "above_valence_edge_in_r2scan_ev": 0.72}, {"charges": "+3/+2", "above_valence_edge_in_hse06_ev": 2.09, "below_conduction_edge_in_hse06_ev": 3.55, "above_valence_edge_in_r2scan_ev": 1.4}, {"charges": "+2/+1", "above_valence_edge_in_hse06_ev": 3.47, "below_conduction_edge_in_hse06_ev": 2.17, "above_valence_edge_in_r2scan_ev": 2.58}, {"charges": "+1/0", "above_valence_edge_in_hse06_ev": 3.28, "below_conduction_edge_in_hse06_ev": 2.35, "above_valence_edge_in_r2scan_ev": 2.38}, {"charges": "+2/0", "above_valence_edge_in_hse06_ev": 3.38, "below_conduction_edge_in_hse06_ev": 2.26, "above_valence_edge_in_r2scan_ev": 2.48}], "vertical_levels": [{"from_charge": "+4", "to_charge": "+3", "above_valence_edge_in_hse06_ev": 2.29, "below_conduction_edge_in_hse06_ev": 3.34}, {"from_charge": "+3", "to_charge": "+4", "above_valence_edge_in_hse06_ev": 0.33, "below_conduction_edge_in_hse06_ev": 5.3}, {"from_charge": "+3", "to_charge": "+2", "above_valence_edge_in_hse06_ev": 3.0, "below_conduction_edge_in_hse06_ev": 2.64}, {"from_charge": "+2", "to_charge": "+3", "above_valence_edge_in_hse06_ev": 1.18, "below_conduction_edge_in_hse06_ev": 4.46}, {"from_charge": "+2", "to_charge": "+1", "above_valence_edge_in_hse06_ev": 5.33, "below_conduction_edge_in_hse06_ev": 0.3}, {"from_charge": "+1", "to_charge": "+2", "above_valence_edge_in_hse06_ev": 1.98, "below_conduction_edge_in_hse06_ev": 3.66}, {"from_charge": "+1", "to_charge": "0", "above_valence_edge_in_hse06_ev": 4.76, "below_conduction_edge_in_hse06_ev": 0.88}, {"from_charge": "0", "to_charge": "+1", "above_valence_edge_in_hse06_ev": 2.26, "below_conduction_edge_in_hse06_ev": 3.37}], "u_by_charge_in_hse06_ev": {"+3": 0.78, "+2": 1.38, "+1": -0.18}, "states_in_hse06": [{"charge": "+4", "unpaired_electrons": 2, "carriers": "on or beside the defect", "lowest_of_the_charges_tried_at_fermi_levels": "below 1.31 eV", "formation_energy_in_r2scan_ev": -3.37, "correction_included_in_hse06_ev": 2.68, "bonds_of_the_added_Ru": "O at 1.89, O at 1.90, O at 1.93, O at 1.98, O at 2.00, O at 2.02 Å", "atoms_with_most_spin": [{"atom": "Ru109", "spin": 1.42}, {"atom": "O55", "spin": 0.22, "from_the_added_atom_angstrom": 1.9, "bonds": "Ru at 1.89, Hf at 2.17, Hf at 2.27, Hf at 2.51 Å"}, {"atom": "O70", "spin": 0.1, "from_the_added_atom_angstrom": 1.9, "bonds": "Ru at 1.93, Hf at 2.13, Hf at 2.17, Hf at 2.19 Å"}], "unpaired_electrons_tried_in_either_method": [0, 2, 4], "starts": {"HSE06": 1, "r²SCAN": 21}, "largest_force_ev_per_angstrom": 0.01, "relaxed_positions_of_atoms_that_moved_over_0.15_angstrom": {"Hf5": [7.71, 8.71, 0.07], "Hf8": [6.89, 3.02, 9.54], "Hf14": [4.15, 10.52, 1.45], "Hf17": [3.32, 2.42, 9.79], "Hf28": [5.24, 2.71, 1.8], "O44": [7.19, 1.0, 9.26], "O55": [4.45, 1.04, 11.03], "O57": [0.3, 10.95, 0.62], "O64": [3.73, 1.48, 2.36], "O68": [6.09, 9.69, 10.05], "O70": [8.3, 10.81, 0.29], "O89": [6.04, -0.28, 1.64], "Ru109": [6.4, 11.38, 10.86]}}, {"charge": "+3", "unpaired_electrons": 1, "carriers": "on or beside the defect", "lowest_of_the_charges_tried_at_fermi_levels": "above 1.31 eV and below 2.09 eV", "formation_energy_in_r2scan_ev": -2.65, "correction_included_in_hse06_ev": 1.73, "bonds_of_the_added_Ru": "O at 1.91, O at 1.96, O at 1.99, O at 2.01, O at 2.05, O at 2.12 Å", "atoms_with_most_spin": [{"atom": "Ru109", "spin": 0.78}], "other_minima": [{"uncorrected_energy_over_this_in_hse06_ev": 0.88, "unpaired_electrons": 3}], "unpaired_electrons_tried_in_either_method": [1, 3, 5], "starts": {"HSE06": 2, "r²SCAN": 21}, "largest_force_ev_per_angstrom": 0.026, "relaxed_positions_of_atoms_that_moved_over_0.15_angstrom": {"Hf5": [7.71, 8.72, 0.07], "Hf8": [6.86, 2.95, 9.57], "O44": [7.33, 1.01, 9.17], "O57": [0.36, 11.01, 0.6], "O64": [3.73, 1.48, 2.41], "O68": [6.09, 9.69, 10.04], "O89": [6.04, -0.32, 1.65], "Ru109": [6.46, 11.37, 10.86]}}, {"charge": "+2", "unpaired_electrons": 0, "carriers": "on or beside the defect", "lowest_of_the_charges_tried_at_fermi_levels": "above 2.09 eV and below 3.38 eV", "formation_energy_in_r2scan_ev": -1.25, "correction_included_in_hse06_ev": 0.95, "bonds_of_the_added_Ru": "O at 1.97, O at 2.02, O at 2.05, O at 2.08, O at 2.10, O at 2.16 Å", "other_minima": [{"uncorrected_energy_over_this_in_hse06_ev": 0.63, "unpaired_electrons": 2}], "unpaired_electrons_tried_in_either_method": [0, 2, 4], "starts": {"HSE06": 2, "r²SCAN": 18}, "largest_force_ev_per_angstrom": 0.016, "relaxed_positions_of_atoms_that_moved_over_0.15_angstrom": {"Hf5": [7.69, 8.74, 0.05], "O44": [7.39, 1.03, 9.15], "O68": [6.09, 9.66, 10.03], "O89": [6.06, -0.36, 1.67], "O95": [6.91, 2.52, 0.52], "Ru109": [6.53, 11.38, 10.89]}}, {"charge": "+1", "unpaired_electrons": 1, "carriers": "on or beside the defect", "formation_energy_in_r2scan_ev": 1.33, "correction_included_in_hse06_ev": 0.39, "bonds_of_the_added_Ru": "O at 1.99, O at 2.00, O at 2.04, O at 2.09, O at 2.48, O at 2.57 Å", "atoms_with_most_spin": [{"atom": "Ru109", "spin": 0.8}, {"atom": "O44", "spin": 0.1, "from_the_added_atom_angstrom": 2.5, "bonds": "Hf at 2.04, Hf at 2.10, Hf at 2.14, Ru at 2.48 Å"}], "other_minima": [{"uncorrected_energy_over_this_in_hse06_ev": 0.06, "unpaired_electrons": 1}], "unpaired_electrons_tried_in_either_method": [1, 3, 5], "starts": {"HSE06": 2, "r²SCAN": 18}, "largest_force_ev_per_angstrom": 0.036, "relaxed_positions_of_atoms_that_moved_over_0.15_angstrom": {"Hf5": [7.69, 8.79, 0.04], "O95": [6.86, 2.58, 0.48], "O108": [5.04, 3.01, 8.6], "Ru109": [6.41, 11.53, 10.72]}}, {"charge": "0", "unpaired_electrons": 0, "carriers": "on or beside the defect", "lowest_of_the_charges_tried_at_fermi_levels": "above 3.38 eV", "formation_energy_in_r2scan_ev": 3.7, "bonds_of_the_added_Ru": "O at 2.00, O at 2.00, O at 2.08, O at 2.09, O at 2.50 Å", "other_minima": [{"uncorrected_energy_over_this_in_hse06_ev": 0.96, "unpaired_electrons": 2}], "unpaired_electrons_tried_in_either_method": [0, 2, 4], "starts": {"HSE06": 2, "r²SCAN": 18}, "largest_force_ev_per_angstrom": 0.034, "relaxed_positions_of_atoms_that_moved_over_0.15_angstrom": {"Hf28": [5.31, 2.7, 1.77], "O37": [3.4, 9.04, 11.03], "O44": [7.8, 1.14, 8.69], "O55": [3.88, 0.8, 10.96], "O57": [0.27, 10.93, 0.65], "O65": [6.29, 7.71, 1.06], "O66": [2.92, 0.75, 8.54], "O70": [8.19, 10.95, 0.24], "O89": [6.1, -0.72, 1.9], "O95": [6.9, 2.54, 0.51], "O103": [8.41, 9.0, 2.05], "O108": [5.0, 2.98, 8.53], "Ru109": [6.11, 11.56, 10.9]}}]}